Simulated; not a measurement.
{"material": "amorphous Hf₇₂Al₂₀La₈ oxide", "family": "amorphous high-κ oxides", "design": {"base": "Hf", "second": "Al", "second_percent": 20, "third": "La", "third_percent": 8, "fourth": null, "fourth_percent": 0, "nitrogen": 0}, "nominal_atomic_percent": {"Al": 6.99, "Hf": 25.17, "La": 2.8, "O": 65.03}, "method": "One cell of this glass, which learned potentials quenched from the melt and DFT then relaxed. One cell's values scatter about the glass's. Springs kept the hot anions from pairing. So fast a quench leaves more disorder than a real glass has, and the composition may really crystallise or unmix. VASP then calculated the cells in r²SCAN+rVV10 at one k-point, without spin. A cell counts as relaxed if no force is over 0.15 eV/Å. A learned potential proposes how the ions follow a strain or a field, and directions in which it slides are pinned. That can leave one cell's modulus a fifth too high. The moduli are Voigt's averages, an upper bound. Neighbours are counted within 1.32 times the cation's usual distance to its three nearest anions, and their means are over the cations. The mean bond length averages each kind of bond's median. The formation energy is from the elements' crystals and molecules, whose runs had their own cutoff and k-meshes, with no correction. The electrons' responses are plain r²SCAN's. The spectrum is of independent electrons on a finer mesh, with the empty bands raised by HSE06's shift. Tauc's line is fitted where α is 30,000 to 200,000 per cm, and no gap is given where it ends well below the cells' lowest transitions. The index is at 633 nm, from ε∞ in a finite field, with that spectrum's dispersion.", "check_against_measurements": {"summary": "Against measurements on dense films and bulk glasses of oxides and oxynitrides, this method's mean error, and its root-mean-square error in a change, were: density 1% low and 5% (45 cases); Young's modulus 18% low and 21% (29 cases); index 1% high and 3% (34 cases); dielectric constant κ 3% low and 37% (76 cases); Tauc gap 13% low and 23% (31 cases, and 1 with no value). Over amorphous materials of all sorts, they were 1% high and 2% for 50 bond lengths, and 1% high and 13% for 53 coordination numbers. No formation energy or thermal conductivity was compared.", "properties": {"density": {"bar": "met", "least_change_taken_as_resolved": "12%"}, "Young's modulus": {"bar": "missed, with an error in a change of 21% (23% among films), against a bar of 11% and 64% for predicting no change", "least_change_taken_as_resolved": "26%"}, "refractive index": {"bar": "missed, with an error in a change of 4.1% among films, against a bar of 3.5% and 19% for predicting no change", "least_change_taken_as_resolved": "7%"}, "dielectric constant κ": {"bar": "missed, with an error in a change of 37% (45% among films), against a bar of 15% and 90% for predicting no change", "least_change_taken_as_resolved": "57%"}, "Tauc gap": {"bar": "missed, with an error in a change of 23%, against a bar of 9% and 39% for predicting no change", "least_change_taken_as_resolved": "26%"}, "mean bond length": {"bar": "missed, with an error in a change of 2.7% among films, against a bar of 2% and 22% for predicting no change", "least_change_taken_as_resolved": "4%"}, "mean coordination number": {"bar": "missed, with an error in a change of 13% (15% among films), against a bar of 10% and 69% for predicting no change", "least_change_taken_as_resolved": "17%"}}}, "atoms_in_the_cell": {"Al": 7, "Hf": 25, "La": 3, "O": 65}, "density_g_per_cm3": 7.984, "youngs_modulus_gpa": 129.439, "mean_coordination": 5.971, "mean_bond_length_angstrom": 2.099, "formation_energy_ev_per_atom": -3.627, "static_dielectric_constant": 15.315, "refractive_index": 1.997, "tauc_gap_ev": 5.594, "bulk_modulus_gpa": 110.278, "shear_modulus_gpa": 49.617, "electronic_dielectric_constant": 3.881, "hse06_gap_between_levels_at_gamma_ev": 5.584, "failures": [], "structure_from_the_learned_potential": {"cubic_cell_side_angstrom": 10.864, "positions_angstrom": {"Al": [[3.893, 7.249, 0.075], [5.637, 7.449, 4.958], [5.571, 2.421, 1.258], [10.168, 10.47, 6.448], [7.129, 5.324, 4.265], [1.788, 4.676, 9.485], [1.167, 4.729, 6.706]], "Hf": [[2.867, 7.407, 6.049], [7.743, 2.661, 7.466], [1.498, 5.94, 1.134], [7.164, 7.584, 1.477], [5.756, 8.48, 9.01], [1.359, 3.488, 3.3], [2.428, 0.294, 5.221], [7.995, 1.963, 3.814], [4.302, 5.074, 3.04], [7.425, 0.113, 0.837], [0.008, 7.552, 8.481], [4.729, 2.609, 5.365], [10.502, 8.637, 0.67], [10.306, 7.323, 4.473], [2.734, 8.313, 3.161], [10.344, 1.705, 0.57], [9.197, 4.587, 2.391], [1.641, 1.736, 8.257], [10.377, 10.408, 3.303], [5.546, 10.514, 3.612], [10.464, 2.508, 5.562], [2.691, 9.248, 9.079], [9.477, 5.035, 10.154], [8.031, 7.244, 7.248], [8.29, 10.54, 8.664]], "La": [[2.559, 0.271, 1.237], [4.905, 1.231, 9.173], [4.777, 5.332, 7.882]], "O": [[6.415, 1.436, 4.979], [4.775, 7.344, 6.583], [9.956, 2.979, 3.498], [4.147, 1.652, 0.607], [7.041, 6.461, 5.677], [6.107, 9.108, 4.784], [6.299, 6.558, 3.157], [0.784, 5.567, 8.258], [1.527, 10.207, 3.442], [3.997, 6.974, 4.234], [3.981, 7.474, 9.102], [0.941, 0.327, 6.751], [4.02, 0.988, 4.175], [1.743, 8.174, 7.543], [6.632, 1.809, 10.851], [0.649, 9.039, 9.747], [9.077, 6.626, 8.847], [9.722, 9.263, 7.759], [6.907, 0.978, 8.101], [10.831, 6.793, 10.598], [8.53, 8.679, 0.388], [0.547, 4.416, 10.687], [5.707, 7.491, 0.16], [0.225, 5.232, 2.553], [8.925, 0.778, 2.257], [9.511, 0.716, 4.839], [9.218, 3.401, 0.7], [3.347, 1.613, 6.645], [1.051, 2.13, 1.781], [0.541, 3.134, 7.24], [3.28, 3.601, 4.214], [1.199, 7.863, 1.821], [5.755, 3.208, 7.223], [3.177, 8.929, 0.107], [4.055, 9.681, 2.579], [8.504, 3.126, 5.678], [9.949, 6.942, 6.412], [2.608, 0.376, 9.437], [5.315, 4.043, 1.76], [6.589, 10.073, 10.032], [7.53, 3.834, 3.255], [8.984, 0.415, 10.401], [6.546, 6.613, 8.473], [7.215, 9.008, 7.674], [5.543, 4.474, 4.728], [8.84, 5.99, 3.862], [9.742, 8.569, 2.783], [6.408, 1.263, 2.439], [9.282, 1.0, 7.35], [1.201, 1.78, 4.513], [4.476, 9.881, 8.314], [3.487, 6.801, 1.79], [10.345, 9.28, 5.116], [2.774, 5.427, 6.578], [2.761, 3.385, 8.816], [3.081, 9.259, 5.192], [1.427, 7.206, 4.499], [2.808, 5.8, 10.391], [8.523, 3.88, 8.784], [0.531, 4.372, 5.107], [2.577, 4.489, 2.049], [0.123, 10.536, 1.227], [0.364, 1.772, 9.725], [6.736, 9.508, 2.131], [8.425, 5.898, 0.913]]}}, "structure_relaxed_by_dft": {"cubic_cell_side_angstrom": 10.83, "positions_angstrom": {"Al": [[3.897, 7.232, 0.094], [5.633, 7.413, 4.955], [5.575, 2.44, 1.249], [10.122, 10.425, 6.398], [7.107, 5.286, 4.239], [1.795, 4.622, 9.479], [1.137, 4.72, 6.7]], "Hf": [[2.877, 7.374, 6.041], [7.71, 2.651, 7.429], [1.497, 5.926, 1.132], [7.168, 7.57, 1.488], [5.729, 8.463, 8.964], [1.343, 3.482, 3.304], [2.424, 0.287, 5.201], [7.972, 1.957, 3.787], [4.282, 5.064, 3.04], [7.395, 0.117, 0.816], [0.007, 7.532, 8.436], [4.709, 2.599, 5.356], [10.464, 8.605, 0.658], [10.291, 7.264, 4.432], [2.729, 8.29, 3.154], [10.307, 1.705, 0.558], [9.173, 4.577, 2.368], [1.643, 1.712, 8.209], [10.336, 10.361, 3.276], [5.546, 10.48, 3.619], [10.415, 2.493, 5.551], [2.663, 9.22, 9.07], [9.464, 5.026, 10.103], [7.997, 7.198, 7.22], [8.262, 10.503, 8.625]], "La": [[2.564, 0.287, 1.233], [4.88, 1.252, 9.116], [4.725, 5.294, 7.955]], "O": [[6.399, 1.421, 4.969], [4.782, 7.323, 6.588], [9.925, 2.975, 3.485], [4.154, 1.662, 0.601], [7.018, 6.401, 5.66], [6.117, 9.068, 4.787], [6.273, 6.54, 3.148], [0.756, 5.514, 8.272], [1.521, 10.169, 3.437], [4.0, 6.943, 4.23], [3.956, 7.455, 9.089], [0.934, 0.305, 6.725], [4.003, 0.999, 4.159], [1.749, 8.137, 7.527], [6.637, 1.838, 10.803], [0.628, 9.032, 9.701], [9.049, 6.605, 8.816], [9.69, 9.232, 7.71], [6.883, 0.961, 8.042], [10.81, 6.78, 10.545], [8.487, 8.696, 0.359], [0.563, 4.41, 10.695], [5.699, 7.492, 0.176], [0.222, 5.257, 2.569], [8.893, 0.781, 2.242], [9.477, 0.695, 4.816], [9.192, 3.403, 0.68], [3.336, 1.591, 6.65], [1.039, 2.126, 1.786], [0.545, 3.116, 7.216], [3.253, 3.597, 4.225], [1.178, 7.845, 1.829], [5.713, 3.203, 7.224], [3.135, 8.886, 0.133], [4.051, 9.665, 2.583], [8.457, 3.129, 5.643], [9.929, 6.899, 6.383], [2.579, 0.376, 9.435], [5.3, 4.069, 1.724], [6.559, 10.059, 9.982], [7.504, 3.814, 3.211], [8.957, 0.433, 10.351], [6.524, 6.572, 8.465], [7.196, 8.969, 7.646], [5.534, 4.432, 4.694], [8.794, 5.972, 3.838], [9.685, 8.517, 2.744], [6.378, 1.268, 2.426], [9.264, 1.01, 7.305], [1.192, 1.772, 4.508], [4.44, 9.86, 8.28], [3.473, 6.776, 1.792], [10.308, 9.224, 5.074], [2.752, 5.404, 6.597], [2.786, 3.35, 8.796], [3.088, 9.227, 5.178], [1.446, 7.181, 4.496], [2.841, 5.746, 10.361], [8.509, 3.876, 8.725], [0.498, 4.374, 5.101], [2.564, 4.476, 2.053], [0.119, 10.506, 1.212], [0.369, 1.809, 9.686], [6.727, 9.49, 2.14], [8.426, 5.912, 0.9]]}}, "run_times": ["melt and quench on the learned potential PET-MAD-S 1.6 (with VASP's single points, to correct its pressure), 6 runs (100 to 103 atoms): 3,838 to 7,749 s each on 4 vCPUs (AMD EPYC, Intel Xeon).", "r²SCAN+rVV10 relaxation in VASP, 6 runs (100 to 103 atoms): 350 to 3,357 s each on 16 vCPUs (AMD EPYC, Intel Xeon).", "r²SCAN response to a field in VASP, 4 runs (100 to 103 atoms): 1,027 to 2,878 s each on 16 vCPUs (AMD EPYC, Intel Xeon).", "r²SCAN+rVV10 force constants in VASP, 4 runs (100 to 103 atoms): 614 to 1,215 s each on 16 vCPUs (AMD EPYC, Intel Xeon).", "r²SCAN+rVV10 elastic constants in VASP, 5 runs (100 to 103 atoms): 1,028 to 2,145 s each on 16 vCPUs (AMD EPYC, Intel Xeon).", "HSE06 levels in VASP, 4 runs (100 to 103 atoms): 189 to 430 s each on 16 vCPUs (AMD EPYC, Intel Xeon).", "r²SCAN optical spectrum in VASP, 4 runs (100 to 103 atoms): 740 to 1,068 s each on 16 vCPUs (AMD EPYC, Intel Xeon).", "r²SCAN+rVV10 elastic constants in VASP, with no result: 1,677 s on 16 vCPUs (AMD EPYC)."]}